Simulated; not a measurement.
{"formula": "Ca2Sn", "space_group": "Fm-3m", "property": "electronic permittivity and Born charges", "method": {"name": "HSE06 perturbation theory, with the ions held, on the structure from r²SCAN", "program": "dft", "known_error": "In our tests of HSE06 on 19 crystals without moments, the electronic permittivity was typically 2% from the measured one, and at worst 35% too low."}, "notes": ["The indices and the reflectance, at normal incidence, hold well below the gap and above the vibrations, and the polarisability is by Clausius and Mossotti's relation.", "The structure's stability wasn't tested in HSE06.", "The values leave out spin–orbit coupling.", "The remaining notes are on the crystal's structure and ground state.", "With spin–orbit coupling a gap in r²SCAN is usually too narrow, so it needn't be nearer the real one than the gap without."], "caution": "Some of these results are doubtful; see the notes after them.", "structure": {"cell": {"a": 7.544}, "sites": [["Ca", "8c", 0.25, 0.25, 0.25], ["Sn", "4a", 0, 0, 0]], "relaxed_in": "r²SCAN", "starting_structure": "a calculated one from the Alexandria database"}, "values": {"electronic_permittivity": 9.72, "refractive_index": 3.12, "principal_refractive_indices": [3.118, 3.118, 3.118], "birefringence": 0.0, "reflectance_below_the_gap": 0.264, "electronic_polarisability_Å3_per_formula_unit": 19.1, "electronic_permittivity_tensor": [[9.72, 0, 0], [0, 9.72, 0], [0, 0, 9.72]], "born_charges_e": [{"site": "Ca", "mean": 1.68}, {"site": "Sn", "mean": -3.36}]}, "ground_state": {"method": "r²SCAN", "program": "dft", "energy_above_hull_meV_per_atom": 12, "magnetic_order": "none"}, "notes_on_the_results": {"notes": ["Where the gap without exact exchange is narrow or closed, as it is here, HSE06's electronic permittivity can be far off.", "The remaining notes are on the crystal's structure and ground state.", "The crystal lies 12 meV per atom above another structure of this formula, one from the Materials Project in space group Pnma.", "At its size, the gap in r²SCAN is typically 20 to 40% too narrow, by our tests, and can be under half the real one."]}, "run_times": {"this_property": ["HSE06 single point (3 atoms, 4×4×4 k-mesh): 7 s on 16 vCPUs (Intel Xeon).", "HSE06 DFPT permittivity and Born charges with their ground state (3 atoms, 4×4×4 k-mesh, 6×6×6 k-mesh for the field's response in a reduced basis, 8×8×8 k-mesh for the sum of the electric susceptibility, 3×3×3 k-mesh for the exact exchange in that response): 2.0 min on 16 vCPUs (Intel Xeon).", "Together these used 34 vCPU-minutes."]}}